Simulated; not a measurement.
{"formula": "CrPd4", "space_group": "I4/m", "property": "electric field gradients and quadrupole couplings", "method": {"name": "r²SCAN", "program": "our DFT code", "known_error": "In our tests on 74 crystals, none a known magnet or with a U, 83 quadrupole couplings lay typically 10% from the measured ones, but small ones can be far off, and in four salts with nearly degenerate d orbitals Fe's Mössbauer splittings were mostly 1.6 to 3 times too large."}, "notes": ["The gradients are for atoms at rest. Vzz is the tensor's principal value of largest size. A coupling is the size of eQVzz/h, for the isotope's tabulated quadrupole moment Q (Stone, IAEA, INDC(NDS)-0833, 2021).", "The gradient at Pd is what is left of large parts that cancel. In our repeats of gradients over 0.3 × 10²¹ V/m² that passed our other checks, our DFT code's and VASP's sizes differed by over a quarter at 3 of 36 sites of Pd and 12 of 55 of Pt.", "The gradients are those of the magnetic state, whose order, uneven filling of the orbitals or slight distortion can give a site a gradient or an asymmetry that the structure's symmetry forbids. Where it makes a site's atoms differ, the largest is given. An NQR line leaves out the hyperfine field of that order, which would split it.", "The remaining notes are on the crystal's structure and ground state.", "r²SCAN puts the magnetic metals Cr, Fe and Co too low in energy beside many of their compounds, so one that has been made can seem unstable, most of all where that element is among its competing phases.", "r²SCAN can give a metal moments that are too large, or that the real one lacks, and can choose the wrong order."], "caution": "Some of these results are doubtful; see the notes after them.", "structure": {"cell": {"a": 6.173, "c": 3.873}, "sites": [["Cr", "2a", 0, 0, 0], ["Pd", "8h", 0.2023, 0.4004, 0]], "relaxed_in": "r²SCAN", "starting_structure": "a calculated one, made by putting other elements into a structure from the Materials Project or the Crystallography Open Database and relaxing it with the learned potential PET-OMat"}, "values": {"sites": {"Cr": {"Vzz_1e21_V_per_m2": 0.45, "asymmetry": 0.0, "Vzz_axis": "along c", "isotope": "53Cr", "quadrupole_coupling_size_MHz": 1.61, "highest_NQR_line_MHz": 0.807}, "Pd": {"Vzz_1e21_V_per_m2": 2.78, "asymmetry": 0.82, "isotope": "105Pd", "quadrupole_coupling_size_MHz": 44.4, "highest_NQR_line_MHz": 12.1}}}, "ground_state": {"method": "r²SCAN", "program": "our DFT code", "energy_above_hull_meV_per_atom": 11, "magnetic_order": "antiferromagnetic"}, "notes_on_the_results": {"notes": ["By Löwdin's projections, Cr's d orbitals hold 4.82 electrons, and dxy + dx²−y² − (dxz + dyz)/2 − dz² is +0.04, with z along the axis of Vzz. These counts move charge from anions to cations, so they compare only between sites with like neighbours, and to about 0.03 electron. A positive imbalance makes Vzz more positive, but uneven p orbitals, which aren't counted, often outweigh it.", "At Pd, a coarser mesh of k-points may change the gradient by up to a quarter, or by 0.04 × 10²¹ V/m² where it is small.", "Where the asymmetry is near 1, Vzz's sign and axis say little."]}, "run_times": {"this_property": ["Our DFT code, r²SCAN single point with electric field gradients, 2 runs (10 atoms, spin-polarised): 61 s (1,280 k-points) and 1.8 min (2,662 k-points) on 16 vCPUs (AMD EPYC).", "Our DFT code, r²SCAN single point (10 atoms, 576 k-points, spin-polarised): 35 s on 16 vCPUs (AMD EPYC).", "Together these used 54 vCPU-minutes."]}}